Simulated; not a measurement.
{"formula": "Ni3TeO6", "space_group": "P2_1/c", "property": "Bader charges", "method": {"name": "r²SCAN+U (U = 2.4 eV on Ni), with Bader's analysis of the density", "program": "our DFT code", "known_error": "In our tests on over 100 crystals, our DFT code's and VASP's mean charges of an element differed by 0.01 e in the median, and by about 0.3 e at most, in perchlorates, where our DFT code's match a calculation with all the electrons."}, "notes": ["A Bader charge is not an oxidation state: in a salt it's usually smaller, and in an alloy it also counts how the atoms share the space.", "Our own script averages the atoms' charges, and gives any maximum of the density on a bond between two like atoms of a non-metal or metalloid to those atoms.", "The values leave out spin–orbit coupling.", "The remaining notes are on the crystal's structure and ground state.", "In our tests on oxides of divalent Mn or Ni, the gap in r²SCAN with a U was mostly too narrow, by up to 1.8 eV.", "r²SCAN+U can choose the wrong magnetic order, or give one to a crystal that really has none."], "structure": {"cell": {"a": 5.152, "b": 5.235, "c": 9.172, "beta": 123.27}, "sites": [["Ni", "2a", 0, 0, 0], ["Ni", "4e", 0.2041, 0.0472, 0.7068], ["Te", "2d", 0.5, 0, 0.5], ["O", "4e", 0.1437, 0.1783, 0.4648], ["O", "4e", 0.2203, 0.7082, 0.3969], ["O", "4e", 0.4068, 0.0984, 0.2734]], "relaxed_in": "r²SCAN+U (U = 2.4 eV on Ni)", "starting_structure": "a calculated one from the Open Quantum Materials Database"}, "values": {"mean_charges_e": {"Ni": 1.36, "Te": 3.4, "O": -1.25}, "mean_basin_volumes_Å3": {"Ni": 9.2, "Te": 8.4, "O": 11.2}}, "ground_state": {"method": "r²SCAN+U", "program": "our DFT code", "energy_above_hull_meV_per_atom": 66, "magnetic_order": "antiferromagnetic"}, "notes_on_the_results": {"notes": ["The remaining notes are on the crystal's structure and ground state.", "The crystal lies 66 meV per atom above another structure of this formula, a measured one (COD 2211031) in space group R3."]}, "run_times": {"this_property": ["Our DFT code, r²SCAN+U single point with Bader charges (40 atoms, 96 k-points, spin-polarised): 2.6 min on 16 vCPUs (Intel Xeon)."]}}